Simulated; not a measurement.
{"formula": "HfNiPdZn", "space_group": "F-43m", "property": "relaxed structure and formation energy", "method": {"name": "r²SCAN", "program": "dft", "known_error": "On alloys and other crystals with few anions or none in our tests, it missed measured formation enthalpies by 0.05 eV per atom and volumes by 1.5% on average. Its competing phases and elements may have used any of our builds. Put on one zero, their energies agreed within 0.13 meV per atom in nine of ten, but about one magnetic run in fifty ended in another state."}, "notes": ["A learned potential took the relaxation's first steps, and DFT finished it. No distortion of lower symmetry was looked for, except any that an order of spins or orbitals brings, so the crystal may be unstable against one.", "The values with spin–orbit coupling rest on a further run, with no atom moved. All the others leave it out.", "The hull is built from a list of measured and predicted phases of these elements, in the same method. Most of those were relaxed by a learned potential and then loosely by DFT, which in a few left the potential's cell as it was.", "In our tests the cohesive energies of 22 transition metals missed by 0.4 eV per atom on average, and a compound carries its elements' errors in proportion.", "The states at the Fermi level are averaged over about 0.1 eV.", "Our list of phases has no other structure of this formula, so none was compared."], "values": {"formation_energy_eV_per_atom": -0.511, "energy_above_hull_meV_per_atom": 60, "cohesive_energy_eV_per_atom": 4.66, "band_gap_eV": 0.0, "states_at_fermi_level_per_eV_per_atom": 0.54, "unenhanced_sommerfeld_coefficient_mJ_per_K2_per_mol_of_atoms": 1.27, "density_g_per_cm3": 11.41, "volume_Å3_per_atom": 14.88, "magnetic_order": "none", "formation_energy_with_spin_orbit_eV_per_atom": -0.514, "band_gap_with_spin_orbit_eV": 0.0, "states_at_fermi_level_with_spin_orbit_per_eV_per_atom": 0.54, "dimensions_of_bonding": 3, "is_polar": false, "nearest_neighbours_Å": {"Hf–Ni": 2.68, "Ni–Zn": 2.68, "Pd–Zn": 2.68}, "neighbours": {"Hf": "4 Ni at 2.68 Å, 4 Pd at 2.68 Å and 6 Zn at 3.10 Å", "Ni": "4 Zn at 2.68 Å, 4 Hf at 2.68 Å and 6 Pd at 3.10 Å", "Pd": "4 Zn at 2.68 Å, 4 Hf at 2.68 Å and 6 Ni at 3.10 Å", "Zn": "4 Pd at 2.68 Å, 4 Ni at 2.68 Å and 6 Hf at 3.10 Å"}, "lowest_mixture_of_other_formulas": [{"formula": "HfPd2Zn", "space_group": "Pmmn", "share_of_atoms": 0.4, "formation_energy_eV_per_atom": -0.699, "structure_is_from": "OQMD"}, {"formula": "HfNiZn", "space_group": "P-62m", "share_of_atoms": 0.3, "formation_energy_eV_per_atom": -0.44, "structure_is_from": "Alexandria"}, {"formula": "HfNi3", "space_group": "R-3m", "share_of_atoms": 0.2, "formation_energy_eV_per_atom": -0.498, "structure_is_from": "the Materials Project"}, {"formula": "PdZn", "space_group": "P4/mmm", "share_of_atoms": 0.1, "formation_energy_eV_per_atom": -0.596, "structure_is_from": "the Materials Project"}], "energy_above_that_mixture_meV_per_atom": 60}, "structure": {"cell": {"a": 6.198}, "sites": [["Hf", "4a", 0, 0, 0], ["Ni", "4c", 0.25, 0.25, 0.25], ["Pd", "4d", 0.75, 0.75, 0.75], ["Zn", "4b", 0.5, 0.5, 0.5]], "relaxed_in": "r²SCAN", "before_relaxation": {"source": "a calculated one from the Open Quantum Materials Database", "space_group": "F-43m", "cell": {"a": 6.245}, "sites": [["Hf", "4a", 0, 0, 0], ["Ni", "4c", 0.25, 0.25, 0.25], ["Pd", "4d", 0.75, 0.75, 0.75], ["Zn", "4b", 0.5, 0.5, 0.5]]}}, "notes_on_the_results": {"notes": ["The formation energy is relative to hcp Hf, ferromagnetic fcc Ni, fcc Pd (ferromagnetic in r²SCAN, unlike the real metal; the moments lower that metal by about 10 meV per Pd atom) and hcp Zn.", "No lower state came from starting with parallel or opposed spins."]}, "run_times": {"relaxation_and_ground_state": ["The learned potential PET-OMat, first guess at the structure, which DFT may not use (4 atoms): 8 s on 4 vCPUs (AMD EPYC).", "r²SCAN single point, 7 runs: from 6 s (4 atoms, 8×8×8 k-mesh, light settings) to 30 s (8 atoms, 256 k-points, spin-polarised, light settings) on 4 vCPUs (AMD EPYC), summing to 96 s.", "r²SCAN relaxation, 2 runs (4 atoms, 4 steps): 8 s (9×9×9 k-mesh) and 21 s (15×15×15 k-mesh) on 4 vCPUs (AMD EPYC).", "r²SCAN single point with band energies (4 atoms, 9×9×9 k-mesh, bands at 132 k-points): 12 s on 4 vCPUs (AMD EPYC).", "r²SCAN single point with density of states (4 atoms, 13×13×13 k-mesh): 11 s on 4 vCPUs (AMD EPYC).", "r²SCAN+SOC single point with density of states (4 atoms, 13×13×13 k-mesh): 12 s on 16 vCPUs (AMD EPYC).", "Together these used 14 vCPU-minutes."]}}